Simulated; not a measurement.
{"formula": "CoNi2Pd", "space_group": "P4/mmm", "property": "magnetocrystalline anisotropy and orbital moments", "method": {"name": "r²SCAN with spin–orbit coupling, in the projected form, by second variation, summed by tetrahedra", "program": "dft", "known_error": "On 20 ferromagnetic metals in our tests, given their measured structures and orders, it had the measured easy direction for 16 and the anisotropy constant within a factor of two for 10, but another order can reverse its sign. r²SCAN has no unique form for spins that can tilt. On 60 random magnets with small cells, in the DFT code but with smearing, older PAW data and coarser k-meshes, the spin–orbit part in its multicollinear form, which we trust less, differed from the projected form's by a median of 21%, and had the other sign for 6. In the projected form, second variation came within 10% of self-consistent runs for 56 of the 58 of those that had both."}, "notes": ["The anisotropy is for 0 K, and includes the dipolar energy. We haven't tested the orbital moments against measurements.", "The remaining notes are on the crystal's structure and ground state.", "r²SCAN puts the magnetic metals Cr, Fe and Co too low in energy beside many of their compounds, so one that has been made can seem unstable, most of all where that element is among its competing phases.", "r²SCAN can give a metal moments that are too large, or that the real one lacks, and can choose the wrong order."], "values": {"anisotropy_constant_MJ_per_m3": -1.11, "anisotropy_energy_meV_per_magnetic_atom": -0.11, "easy_plane_at_right_angles_to": "c", "direction_is_clear_of_the_k_point_error": true, "field_that_turns_it_out_of_the_plane_T": 3.1, "spin_magnetisation_T": 0.91, "orbital_moments_μB": {"spins along c": {"Co": 0.09, "Ni": 0.053, "Pd": 0.023}, "spins along a": {"Co": 0.084, "Ni": 0.06, "Pd": 0.019}}}, "structure": {"cell": {"a": 2.586, "c": 7.031}, "sites": [["Co", "1a", 0, 0, 0], ["Ni", "2h", 0.5, 0.5, 0.2291], ["Pd", "1b", 0, 0, 0.5]], "relaxed_in": "r²SCAN", "starting_structure": "a calculated one from the Alexandria database"}, "ground_state": {"method": "r²SCAN", "program": "dft", "energy_above_hull_meV_per_atom": 51, "magnetic_order": "ferromagnetic"}, "notes_on_the_results": {"notes": ["Spin–orbit coupling is added to the collinear state by second variation. In r²SCAN the spin moments within atomic spheres are Co 2.09, Ni 0.84, Pd 0.19 μB. The magnetic atoms are taken to be those of Co and Ni.", "The spins lie in the plane at right angles to c. Along c they cost 0.109 meV per magnetic atom more, so K = −1.11 MJ/m³, to within about 0.06 from the k-points and how they are summed.", "In meV per magnetic atom, the energy along a less that along c is made of −0.088 from spin–orbit coupling in second variation with smearing, −0.007 from removing the smearing and −0.014 from the dipolar fields between the atoms (without a sample's shape). Half the change in each element's spin–orbit energy is Co +0.061, Ni −0.166, Pd +0.019. That splits what two elements cause together equally between them, and would add up to the first part if second order were exact.", "Orbital moments are means over a site's atoms, projected on orthogonalised (Löwdin) atomic orbitals, in second variation, and positive where parallel to the atom's spin.", "As a magnet it has no easy axis, and so no magnetic hardness.", "The dipolar part is summed over the spin density of the run without spin–orbit coupling. It leaves out each atom's field on itself, taking an atom to be all the points that lie nearest to it.", "In its projected form, r²SCAN sees the spin density only along the direction that is being tested, so a tilt of the spins away from that direction has no exchange field.", "The finest k-mesh has 8,000 points. The directions' energies are summed on it by tetrahedra, which have no smearing but converge more slowly with the k-mesh. The density, the spin and orbital moments and the elements' shares have a Gaussian smearing of 0.1 eV. The PAW data and the cutoff, of 561 eV, are the defaults of the DFT code."]}, "run_times": {"this_property": ["r²SCAN single point (4 atoms, 1,000 k-points, spin-polarised): 25 s on 4 vCPUs (Intel Xeon).", "NumPy and SciPy, dipolar sum over the spin density: 2 s on 4 vCPUs (Intel Xeon).", "r²SCAN single point with force-theorem magnetic anisotropy, continued from the converged state (4 atoms, 1,000 k-points, 8,000-point k-mesh for the non-self-consistent bands, spin-polarised): 2.5 min on 4 vCPUs (Intel Xeon).", "Together these used 12 vCPU-minutes."]}}